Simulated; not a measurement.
{"formula": "Ge", "space_group": "Fd-3m", "property": "point defect", "of": {"defect": "interstitial H"}, "method": {"name": "r²SCAN supercell at one k-point, searched from several starting structures in PBEsol, corrected for its size, and set against HSE06's band edges", "program": "VASP 6.6.1, with our DFT code for the band edges and the permittivity, and pydefect 0.10.1 for the correction", "known_error": "Hydrogen's levels were 0.07 eV from measured ones on average in eight semiconductors; formation energies were 0.5 eV off for Schottky and Frenkel pairs, nearly all in halides, and a like calculation of neutral oxygen vacancies was 0.8 eV off."}, "notes": ["Charges from +1 to −1 were calculated, in a supercell of 68 atoms whose images lie 10.8 Å apart. There, at one mean-value k-point, away from Γ, VASP relaxed eleven defect structures with PBEsol, and then, with r²SCAN, the best at each charge that the defect held. A relaxation stops, often at its first step in the second functional, once it is predicted to gain under 4 meV more in the first or 8 meV in the second, and that gain is counted. One that runs out of steps may have up to 50 meV left. The size correction (after Kumagai and Oba) uses a static permittivity of 11.6.", "H₂ is taken as no richer than at 1000 K and 1 bar, and all else is at 0 K.", "Only its likeliest places were calculated, so a lower one may have been missed. Only the nearest neighbours are listed, so longer bonds may be left out."], "structure": {"origin_choice": 2, "cell": {"a": 15.249}, "sites": [["Ge", "8a", 0.125, 0.125, 0.125], ["Ge", "32e", 0.2169, 0.2169, 0.2169], ["Ge", "96g", 0.0674, 0.0674, 0.3704]], "relaxed_in": "r²SCAN", "starting_structure": "a calculated one from the Materials Project"}, "values": {"host_band_gap_eV": 1.42, "stable_charges": [1, -1], "further_charges_may_be_stable": true, "transition_levels": [{"charges": "+1/-1", "above_valence_band_eV": 1.27, "below_conduction_band_eV": 0.15}], "formation_energy_with_fermi_level_at_valence_band_top_eV": {"+1": 0.95, "0": 2.31, "-1": 3.49}, "formation_energy_with_fermi_level_in_mid_gap_eV": 1.66, "growth_for_these_energies": {"favours_the_defect": "most", "chemical_potentials_from_elements_at_0_K_eV": {"H": -0.71}, "in_equilibrium_with": ["H₂ gas at 1000 K and 1 bar"]}, "capture_of_a_carrier": {"charge_before": -1, "captures": "hole", "zero_phonon_line_eV": 1.18, "relaxation_energy_eV": 0.26, "mean_phonon_energy_meV": null, "huang_rhys_factor": null, "classical_barrier_to_nonradiative_capture_eV": null, "emission_peak_if_radiative_eV": 0.92, "emission_width_at_300_K_eV": 0.29}}, "ground_state": {"method": "r²SCAN", "program": "our DFT code", "energy_above_hull_meV_per_atom": 45, "magnetic_order": "none"}, "notes_on_the_results": {"notes": ["Aligned by the mean electrostatic potential, HSE06's valence-band top lies 0.13 eV below r²SCAN's, and its conduction-band bottom 0.21 eV above r²SCAN's, whose gap is 1.07 eV with the supercell's settings. Unless it is said below, a deep level stays put while those edges move, so its depth changes by that edge's shift.", "The level (+1/−1) takes more than one electron at once, but there the charge 0 lies 0.09 eV higher, so near that a negative U isn't shown.", "At a charge of +1, it has 2 Ge at 1.64 Å. At a charge of −1, it has 1 Ge at 1.69 Å.", "At a charge of −1 the defect can capture a hole from the valence-band top, which frees 1.18 eV. The atoms then rearrange, by 10.9 amu^½ Å in mass-weighted distance, and give 0.26 eV to phonons, so the emission peaks at 0.92 eV. An atom moves by 1.5 Å or more, so that distance is too long if a like site lies nearer. By the forces that set off that motion, the phonons' mean energy is 33 meV, and so the Huang–Rhys factor is 7.9. That makes the band 0.22 eV wide at half its height in the cold, and 0.29 eV at 300 K. The two states' parabolas cross 0.81 eV up, which is the classical barrier to capture without light. Any error in HSE06's gap passes into these energies. This capture is at the level (0/−1), 1.18 eV above the valence-band top and 0.24 eV below the conduction-band bottom. That isn't among the levels above, since the state at a charge of 0 misses being stable by 0.09 eV where it comes nearest. In that state, with one unpaired electron and 38% of the atoms' spin on one Ge, it has 2 Ge at 1.60 to 1.87 Å, and one Ge atom has moved 0.8 Å away from it. One pair of parabolas doesn't describe so long a move, so the phonons' energy, the Huang–Rhys factor and the barrier can't be trusted. In our tests in GaN, this method's emission peaks were 0.15 to 0.9 eV too low.", "The remaining notes are on the crystal's structure and ground state.", "Another structure of this formula, a measured one (COD 9011999) in space group Fd-3m too but with its atoms arranged differently, lies 44 meV per atom below the crystal.", "At its size, the gap in r²SCAN is typically 20 to 40% too narrow, by our tests, and can be under half the real one."]}, "run_times": {"this_property": ["Our DFT code, r²SCAN single point (34 atoms, 16 k-points): 17 s on 4 vCPUs (AMD EPYC).", "Our DFT code, HSE06 single point with band energies (34 atoms, 16 k-points, bands at 1 k-point): 1.9 min on 32 vCPUs (AMD EPYC).", "Our DFT code, r²SCAN single point with band energies (34 atoms, 3×3×3 k-mesh, bands at 4 k-points): 10 s on 16 vCPUs (AMD EPYC).", "Our DFT code, r²SCAN DFPT Γ-point phonons, permittivity and Born charges with their ground state (34 atoms, 3×3×3 k-mesh, 4×4×4 k-mesh for the density and further k-points of its own for the field's response): 4.8 min on 16 vCPUs (AMD EPYC).", "pydefect, finite-size charge corrections, 12 runs: 2 to 4 s each on 4 vCPUs (Intel Xeon), summing to 29 s.", "Its runs, timed or not, include those on the perfect crystal, and any on an element, but not those behind its hull of competing phases."]}}